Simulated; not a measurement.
{"material": "amorphous La₅₇Hf₄₃ oxide", "nominal_atomic_percent": {"Hf": 15.84, "La": 20.99, "O": 63.17}, "how_its_cells_were_made": "The learned potential PET-MAD-S 1.6 cooled 6 melts of about 101 atoms (starting temperature 4400 to 4500 K) at 97 to 98 K/ps, with its pressure corrected to DFT's, to 45% of their starting temperature, and then to 300 K in a few ps. VASP, in r²SCAN+rVV10 without spin, then relaxed each glass's atoms and volume at 0 K. Springs kept the hot anions from pairing. So fast a quench leaves more disorder than a real glass has, and the composition may really crystallise or unmix.", "cell": "Number 2 of 6. One cell's values scatter about the glass's.", "atoms_in_the_cell": {"Hf": 16, "La": 20, "O": 62}, "structure": {"method": "A learned potential's quench, last relaxed in r²SCAN+rVV10 by our DFT code.", "cubic_cell_side_angstrom": 11.28, "positions_angstrom": {"Hf": [[5.14, 10.13, 5.6], [8.5, 0.18, 4.58], [7.46, 11.2, 8.55], [10.87, 9.65, 2.22], [9.75, 2.37, 9.73], [2.17, 0.51, 5.44], [2.64, 2.53, 2.55], [2.04, 6.12, 6.06], [5.5, 7.08, 5.11], [4.48, 0.82, 8.05], [1.35, 4.21, 11.28], [7.68, 5.73, 10.82], [8.26, 0.48, 0.81], [8.1, 5.49, 4.86], [10.59, 0.83, 7.01], [5.77, 9.13, 10.67]], "La": [[2.09, 3.06, 8.08], [1.82, 9.12, 7.79], [4.31, 5.85, 8.63], [7.54, 7.4, 7.72], [2.43, 7.97, 11.15], [9.94, 9.12, 10.04], [10.91, 6.03, 2.47], [5.2, 11.09, 2.26], [2.66, 8.55, 3.5], [4.92, 3.57, 5.49], [4.83, 2.58, 10.88], [10.86, 3.76, 5.49], [10.47, 8.15, 5.43], [1.72, 0.22, 11.2], [7.7, 7.9, 2.33], [4.47, 5.49, 2.13], [10.77, 5.78, 8.84], [7.51, 3.74, 7.73], [10.72, 2.24, 2.44], [7.5, 3.51, 2.2]], "O": [[4.45, 3.22, 3.26], [1.25, 2.2, 0.93], [5.22, 8.38, 6.61], [11.04, 4.24, 1.19], [5.28, 8.67, 3.85], [0.77, 4.81, 7.17], [9.1, 2.34, 0.42], [4.3, 9.58, 0.69], [3.48, 10.62, 6.92], [8.79, 11.02, 6.83], [7.82, 1.84, 9.01], [3.06, 4.01, 1.15], [4.39, 8.05, 9.71], [8.45, 5.69, 1.38], [6.5, 1.53, 1.0], [3.65, 1.19, 1.22], [7.09, 10.04, 1.06], [8.41, 1.19, 2.83], [8.75, 11.17, 10.23], [0.36, 8.31, 3.46], [6.04, 5.61, 6.45], [6.44, 5.84, 3.57], [0.29, 3.46, 9.73], [8.93, 7.01, 9.84], [0.39, 6.0, 4.89], [3.36, 4.67, 6.79], [8.9, 4.31, 9.71], [6.52, 11.07, 4.42], [9.98, 1.43, 5.02], [7.54, 7.55, 5.41], [10.99, 0.8, 8.99], [6.54, 7.41, 0.24], [1.21, 3.6, 3.51], [3.04, 1.14, 9.42], [3.08, 4.28, 9.87], [1.02, 9.46, 10.01], [0.96, 1.92, 6.35], [7.36, 9.24, 9.15], [6.11, 4.43, 0.46], [0.63, 10.64, 6.23], [10.58, 8.13, 7.86], [9.23, 6.88, 3.78], [2.25, 6.89, 7.98], [5.18, 2.71, 8.28], [9.91, 8.36, 1.15], [3.68, 6.27, 4.6], [1.83, 8.12, 5.68], [6.6, 5.66, 9.04], [5.62, 11.2, 9.61], [1.5, 9.69, 1.52], [9.82, 2.7, 7.55], [3.58, 1.77, 6.3], [2.75, 6.92, 1.87], [7.28, 3.56, 5.24], [6.08, 0.04, 7.01], [3.66, 10.72, 4.33], [9.35, 4.26, 3.65], [9.43, 9.91, 3.78], [0.91, 6.14, 10.82], [10.36, 0.05, 1.22], [9.05, 5.53, 6.65], [1.65, 0.98, 3.58]]}}, "density": {"method": "The volume that VASP's r²SCAN+rVV10 gave after the learned potential's quench.", "known_error": "It was 4% from the measured density (root mean square) in 45 oxide glasses and dense films.", "g_per_cm3": 7.67}, "thermal_conductivity": {"method": "Calculated by the harmonic theory of Allen and Feldman, in r²SCAN+rVV10 without spin, by our plane-wave PAW DFT code. That relaxed the cell's atoms again at its volume, to 0.003 eV/Å, and found its force constants by perturbation theory, at 500 eV and Γ. They were interpolated to 4×4×4 wavevectors, with the long-ranged forces of the Born charges. A mode's diffusivity sums its couplings to the others by the heat flux, and we gave that sum's delta function a Gaussian's standard deviation of 0.95 meV, which is four spacings of the lower half of the modes. The modes have Bose–Einstein statistics, and the structure is frozen at every temperature. Anharmonicity, the long free paths of sound waves, any electrons' heat and a film's interfaces are left out.", "known_error": "It usually reads low, and it failed its check on films. For about 55 bulk oxide glasses at room temperature, it gave a median 0.8 of the measured value, and 0.65 to 1.1 for eight in ten. About a quarter of those were measured as diffusivities, which we multiplied by our own heat capacities. For 19 oxide and nitride films the median was 0.8 too, but that range was 0.5 to 1.6, and it predicted the changes between one laboratory's films no better than assuming none. In–Zn and In–Ga–Zn oxides read 0.45 to 0.75, and no oxide of Hf or Zr could be checked. Other temperatures are nearly unchecked, and the cold values can be much lower still, as Si₃N₄'s was at 100 K.", "at_300_k_w_per_m_k": 0.746, "along_x_y_and_z_at_300_k_w_per_m_k": [0.742, 0.74, 0.757], "by_temperature_w_per_m_k": {"100 K": 0.402, "150 K": 0.54, "200 K": 0.637, "250 K": 0.702, "300 K": 0.746, "400 K": 0.799, "500 K": 0.828, "600 K": 0.844}}, "dielectric_response": {"method": "Perturbation theory in r²SCAN+rVV10 by our DFT code, on a shifted 2×2×2 mesh, with the ions' part from the harmonic modes at Γ. One soft mode can dominate that part in a cell.", "known_error": "These weren't themselves checked against measurements. In 356 oxide cells both constants were a median 2% above those of a method in VASP, whose static constant erred by about 25% against measured oxides. That one was 1.6 to 1.8 times too high for five of nine films with much La or Zr, and only 0.4 to 0.6 of the four highest measured constants, those of Nb₂O₅, SrTa₂O₆, LaLuO₃ and a bismuth borate.", "electronic_dielectric_constant": 4.33, "static_dielectric_constant": 26.0, "mean_born_charges_e": {"Hf": 4.81, "La": 4.19, "O": -2.59}}, "run_times": ["r²SCAN+rVV10 relaxation, perturbation theory with a field and Allen–Feldman sums in our DFT code (98 atoms): 575 s on 16 vCPUs (AMD EPYC)."]}